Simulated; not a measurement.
{"formula": "Al5P3Se3", "space_group": "Pmm2", "property": "Seebeck coefficient against doping and temperature", "of": {"carriers": "electrons"}, "method": {"name": "Boltzmann equation at a constant relaxation time, on r²SCAN's bands with spin–orbit coupling", "program": "The DFT code and BoltzTraP2 26.3.1", "known_error": "In our only tests with gaps over 1 eV in r²SCAN, on three oxides and TiCoSb, whose gaps reach 2.2 eV, it fell short of all 14 measured coefficients, typically by a third. Our checks add no k-points between the lines that a note describes, so a value can occasionally be off by several times what they show, above all where many bands cross near an edge, as in a supercell."}, "notes": ["Each mass is that of one parabolic band with as many electrons and the same conductivity or Seebeck coefficient.", "The values without an axis are for grains of all orientations side by side.", "While one sign of carrier conducts, the coefficient depends on how the relaxation time changes with energy, and not on its length. The second set of values has scattering in proportion to the density of states, which in doped crystals missed measurements by more, nearly always falling short, and sometimes had the wrong sign.", "Doping only moves the Fermi level in the static crystal's bands, which is crude at 10²¹ per cm³. Phonon drag and polarons are left out, and whether the crystal can be so doped or so heated isn't calculated.", "The remaining notes are on the crystal's structure and ground state.", "The gap in r²SCAN is typically 20 to 30% too narrow, by our tests."], "values": {"net_doping_per_cm3": [1e+18, 1e+19, 1e+20, 1e+21], "seebeck_coefficient_microvolt_per_K": {"300 K": [-392, -210, -89, -28], "600 K": [-519, -326, -163, -56], "900 K": [-593, -398, -217, -81]}, "seebeck_coefficient_with_scattering_by_density_of_states_microvolt_per_K": {"300 K": [-322, -139, -40, -10], "600 K": [-425, -233, -83, -26], "900 K": [-493, -299, -128, -42]}, "seebeck_coefficient_by_axis_microvolt_per_K": {"a": {"300 K": [-409, -229, -103, -32], "600 K": [-547, -354, -183, -62], "900 K": [-617, -424, -238, -87]}, "b": {"300 K": [-387, -203, -79, -2], "600 K": [-500, -307, -139, -15], "900 K": [-562, -365, -182, -35]}, "c": {"300 K": [-385, -201, -82, -34], "600 K": [-509, -316, -158, -64], "900 K": [-590, -394, -218, -91]}}, "conductivity_over_relaxation_time_1e18_per_ohm_m_s": {"300 K": [0.069, 0.68, 6.4, 48], "600 K": [0.065, 0.64, 6.1, 47], "900 K": [0.06, 0.6, 5.7, 46]}, "conductivity_over_relaxation_time_by_axis_1e18_per_ohm_m_s": {"a": {"300 K": [0.059, 0.6, 7.1, 72], "600 K": [0.066, 0.67, 7.2, 70], "900 K": [0.07, 0.7, 7.2, 68]}, "b": {"300 K": [0.068, 0.66, 5.6, 23], "600 K": [0.058, 0.57, 4.9, 21], "900 K": [0.048, 0.47, 4.2, 20]}, "c": {"300 K": [0.081, 0.79, 6.5, 50], "600 K": [0.07, 0.69, 6.2, 50], "900 K": [0.062, 0.62, 5.8, 49]}}, "undoped_seebeck_coefficient_microvolt_per_K": {"600 K": -459, "900 K": -340}, "undoped_seebeck_coefficient_with_scattering_by_density_of_states_microvolt_per_K": {"600 K": -924, "900 K": -590}, "undoped_seebeck_coefficient_by_axis_microvolt_per_K": {"a": {"600 K": 108, "900 K": 16}, "b": {"600 K": -1166, "900 K": -828}, "c": {"600 K": -959, "900 K": -729}}, "undoped_conductivity_over_relaxation_time_1e18_per_ohm_m_s": {"600 K": 3.9e-05, "900 K": 0.0038}, "undoped_conductivity_over_relaxation_time_by_axis_1e18_per_ohm_m_s": {"a": {"600 K": 6e-05, "900 K": 0.0063}, "b": {"600 K": 2.5e-05, "900 K": 0.0021}, "c": {"600 K": 3.3e-05, "900 K": 0.003}}, "undoped_carriers_of_each_sign_per_cm3": {"600 K": 430000000000000.0, "900 K": 4.5e+16}, "fermi_level_above_the_conduction_band_bottom_eV": {"300 K": [-0.05, 0.02, 0.15, 0.43], "600 K": [-0.16, -0.04, 0.12, 0.42], "900 K": [-0.31, -0.13, 0.08, 0.41]}, "conductivity_mass_in_electron_masses": {"300 K": [0.41, 0.41, 0.44, 0.58], "600 K": [0.44, 0.44, 0.46, 0.6], "900 K": [0.47, 0.47, 0.49, 0.62]}, "seebeck_mass_in_electron_masses": {"300 K": [0.46, 0.49, 0.68, 0.93], "600 K": [0.61, 0.63, 0.74, 0.94], "900 K": [0.73, 0.74, 0.8, 0.94]}, "highest_power_factor_over_relaxation_time_1e10_W_per_m_K2_s": {"300 K": 5.9, "600 K": 19, "900 K": 35}, "doping_at_that_power_factor_per_cm3": {"300 K": 4e+20, "600 K": 4e+20, "900 K": 4e+20}, "seebeck_coefficient_at_that_power_factor_microvolt_per_K": {"300 K": -53, "600 K": -99, "900 K": -127}, "with_a_coefficient_of_at_least_100_microvolt_per_K": {"highest_power_factor_over_relaxation_time_1e10_W_per_m_K2_s": {"300 K": 4.9, "600 K": 19}, "doping_at_that_power_factor_per_cm3": {"300 K": 7e+19, "600 K": 3e+20}, "seebeck_coefficient_at_that_power_factor_microvolt_per_K": {"300 K": -102, "600 K": -101}}, "gap_of_these_bands_eV": 1.24}, "structure": {"cell": {"a": 3.866, "b": 11.598, "c": 5.53}, "sites": [["Al", "1a", 0, 0, 0], ["Al", "2g", 0, 0.3379, 0.0051], ["Al", "2h", 0.5, 0.1642, 0.4965], ["P", "1c", 0.5, 0, 0.7499], ["P", "2g", 0, 0.1679, 0.2482], ["Se", "1b", 0, 0.5, 0.2512], ["Se", "2h", 0.5, 0.3387, 0.7344]], "relaxed_in": "r²SCAN", "starting_structure": "a calculated one, made by putting other elements into a structure from the Materials Project or the Crystallography Open Database and relaxing it with the learned potential PET-OMat"}, "ground_state": {"method": "r²SCAN", "program": "dft", "energy_above_hull_meV_per_atom": 5, "magnetic_order": "none"}, "notes_on_the_results": {"notes": ["The bands have a gap of 1.24 eV, against a gap of 1.24 eV without spin–orbit coupling.", "Within 0.3 eV of their bottom, the conduction bands have minima at the zone-boundary point k = (0.5, 0.5, 0) (one valley), at Γ (one valley, 0.08 eV higher) and at the zone-boundary point k = (0.5, 0.5, 0) (one valley, 0.22 eV higher). Here k is in the reciprocal axes of the conventional cell. Valleys with a barrier of under 15 meV between them count as one. Where two bands cross, the interpolation can make the crossing look like a valley.", "The sums count the calculated bands' states within 1.2 eV of the band edges, with BoltzTraP2's limit on the Fermi function's argument (fd._FD_XMAX) set to 60. For the second set, our script finds the mean squared velocity at each energy in bins of 0.005 meV, on up to eight randomly shifted k-meshes.", "BoltzTraP2 interpolated the bands from 806 k-points that symmetry leaves distinct, and misses further points near the edges by about 1 meV. The crystal's lattice planes lie up to 11.6 Å apart, so each k-point near a band edge was put on a line of 16 across the zone, at right angles to those planes. As a check, the sums were repeated with lines of half as many, and with a Fourier series that is smoother from one line to the next, each time with other random shifts. That changes the given tables of Seebeck coefficients and conductivities by 1% or less, with a coefficient's size taken as at least 86 μV/K and at most 500.", "The undoped values hang on the gap, and the coefficient above all on the assumption that electrons and holes have the same relaxation time. At 600 and 900 K they hold only for a perfect crystal, since a real one's defects can outnumber so few carriers. At 300 K so few carriers cross the gap that they aren't given.", "The highest power factor is sought among the dopings of 10¹⁷ to 10²¹ per cm³ that give the coefficient the carriers' own sign, and leave the Fermi level within 0.5 eV of the gap. At 300 and 600 K its coefficient is under 100 μV/K in size, so the carriers' own conduction of heat would leave a poor thermoelectric."]}, "run_times": {"this_property": ["r²SCAN+SOC single point with band energies, 3 runs (11 atoms, 32 k-points): from 15 s (bands at 42 k-points) to 41 s (bands at 155 k-points) on 16 vCPUs (AMD EPYC), summing to 82 s.", "r²SCAN+SOC single point with band energies, 3 runs (11 atoms, 32 k-points): from 65 s (bands at 181 k-points) to 4.2 min (bands at 180 k-points) on 16 vCPUs (Intel Xeon), summing to 6.5 min.", "BoltzTraP2, band interpolation and Boltzmann transport, 3 runs (11 atoms, 16 bands): from 12 s (432 irreducible k-points) to 24 s (806 irreducible k-points) on 4 vCPUs (AMD EPYC), summing to 55 s.", "BoltzTraP2, band interpolation and search for valleys (11 atoms, 16 bands, 270 irreducible k-points): 2 s on 4 vCPUs (AMD EPYC).", "Together these used 2.2 vCPU-hours."]}}